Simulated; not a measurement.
{"formula": "LaIr2Al3", "space_group": "P6/mmm", "property": "Mössbauer parameters", "of": {"nucleus": "193Ir"}, "method": {"name": "r²SCAN", "program": "dft", "known_error": "These runs use's own PAW data, which differ from the ground state's."}, "notes": ["Spin–orbit coupling is left out, which can move the gradients at and beside Ir. In our tests it moved some heavy elements' by next to nothing, and Bi's in Bi₂Se₃ by over half."], "values": {"sites": {"Ir": {"isomer_shift_mm_per_s": 0.16, "quadrupole_splitting_mm_per_s": 0.48, "Vzz_1e21_V_per_m2": 3.13, "asymmetry": 0, "Vzz_axis": "along c"}}}, "structure": {"cell": {"a": 5.527, "c": 4.099}, "sites": [["La", "1a", 0, 0, 0], ["Ir", "2c", "1/3", "2/3", 0], ["Al", "3g", 0.5, 0, 0.5]], "relaxed_in": "r²SCAN", "starting_structure": "a calculated one from the Alexandria database"}, "ground_state": {"method": "r²SCAN", "program": "dft", "energy_above_hull_meV_per_atom": 113, "magnetic_order": "none"}, "notes_on_the_results": {"notes": ["The parameters are for atoms at rest. Velocities are for the γ ray of 73 keV. The splitting has the sign of eQVzz, for the ground level's tabulated quadrupole moment Q of +751 mb (Stone, IAEA, INDC(NDS)-0833, 2021).", "At Ir, a coarser mesh of k-points changes the quadrupole splitting by 0.03 mm/s.", "By Löwdin's projections in the DFT code, Ir's d orbitals hold 8.16 electrons, and dxy + dx²−y² − (dxz + dyz)/2 − dz² is +0.17, with z along the axis of Vzz. These counts move charge from anions to cations, so they compare only between sites with like neighbours, and to about 0.03 electron. A positive imbalance makes Vzz more positive, but uneven p orbitals, which aren't counted, often outweigh it.", "The isomer shift is against Ir metal, from the density at the nucleus by a straight line that is fitted to the measured shifts of 7 sites. So few sites make the known error itself unsure, and five of them are complex ions, which we calculated in salts of our own choice.", "The remaining notes are on the crystal's structure and ground state.", "Another structure of this formula, one from Alexandria in space group Cmcm, lies 101 meV per atom below the crystal."]}, "run_times": {"this_property": ["r²SCAN single point with electric field gradients (6 atoms, 4,500 k-points): 80 s on 4 vCPUs (Intel Xeon).", "r²SCAN single point with electric field gradients on a coarser k-mesh as a check (6 atoms, 2,304 k-points): 13 s on 4 vCPUs (Intel Xeon).", "r²SCAN single point (6 atoms, 972 k-points): 18 s on 4 vCPUs (Intel Xeon).", "Together these used 7.4 vCPU-minutes."]}}